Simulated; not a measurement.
{"formula": "Ca2RhPt4Ge3", "space_group": "P-4m2", "property": "electric field gradients and quadrupole couplings", "method": {"name": "r²SCAN", "program": "dft", "known_error": "These runs use's own PAW data, which differ from the ground state's."}, "notes": ["The gradients are for atoms at rest. Vzz is the tensor's principal value of largest size. A coupling is the size of eQVzz/h, for the isotope's tabulated quadrupole moment Q (Stone, IAEA, INDC(NDS)-0833, 2021). A site's number counts its element's sites in the structure's order.", "Spin–orbit coupling is left out, which can move the gradients at and beside Pt. In our tests it moved some heavy elements' by next to nothing, and Bi's in Bi₂Se₃ by over half."], "caution": "Some of these results are doubtful; see the notes after them.", "values": {"sites": {"Ca": {"Vzz_1e21_V_per_m2": 1.66, "asymmetry": 0.51, "isotope": "43Ca", "quadrupole_coupling_size_MHz": 1.64, "highest_NQR_line_MHz": 0.341}, "Rh": {"Vzz_1e21_V_per_m2": -5.34, "asymmetry": 0.0}, "Pt1": {"Vzz_1e21_V_per_m2": -2.77, "asymmetry": 0.0, "Vzz_axis": "along c"}, "Pt2": {"Vzz_1e21_V_per_m2": -1.4, "asymmetry": 0.0, "Vzz_axis": "along c"}, "Pt3": {"Vzz_1e21_V_per_m2": 11.0, "asymmetry": 0.97, "Vzz_axis": "at right angles to c"}, "Ge1": {"Vzz_1e21_V_per_m2": -0.36, "asymmetry": 0.0, "isotope": "73Ge", "quadrupole_coupling_size_MHz": 1.7, "highest_NQR_line_MHz": 0.284}, "Ge2": {"Vzz_1e21_V_per_m2": -7.99, "asymmetry": 0.03, "isotope": "73Ge", "quadrupole_coupling_size_MHz": 37.9, "highest_NQR_line_MHz": 6.31}}}, "structure": {"cell": {"a": 4.053, "c": 11.127}, "sites": [["Ca", "2g", 0, 0.5, 0.2452], ["Rh", "1a", 0, 0, 0], ["Pt", "1c", 0.5, 0.5, 0.5], ["Pt", "1d", 0, 0, 0.5], ["Pt", "2g", 0, 0.5, 0.8505], ["Ge", "1b", 0.5, 0.5, 0], ["Ge", "2g", 0, 0.5, 0.6364]], "relaxed_in": "r²SCAN", "starting_structure": "a calculated one from the Alexandria database"}, "ground_state": {"method": "r²SCAN", "program": "dft", "energy_above_hull_meV_per_atom": 107, "magnetic_order": "none"}, "notes_on_the_results": {"notes": ["By Löwdin's projections in the DFT code, Pt1's d orbitals hold 8.97 electrons, and dxy + dx²−y² − (dxz + dyz)/2 − dz² is −0.06, with z along the axis of Vzz; Pt2's d orbitals hold 8.97 electrons, and dxy + dx²−y² − (dxz + dyz)/2 − dz² is −0.06, with z along the axis of Vzz; Pt3's d orbitals hold 9.01 electrons, and dxy + dx²−y² − (dxz + dyz)/2 − dz² is −0.05, with z along the axis of Vzz. These counts move charge from anions to cations, so they compare only between sites with like neighbours, and to about 0.03 electron. A positive imbalance makes Vzz more positive, but uneven p orbitals, which aren't counted, often outweigh it.", "The gradient at Pt1, Pt2 and Pt3 is what is left of large parts that cancel.", "At Ca, Rh, Ge1 and Ge2, a coarser mesh of k-points may change the gradient by up to a quarter, or by 0.04 × 10²¹ V/m² where it is small.", "We haven't compared a gradient at Pt1, Pt2 and Pt3 with measurement, so the known error doesn't cover it.", "Where the asymmetry is near 1, Vzz's sign and axis say little."]}, "run_times": {"this_property": ["r²SCAN single point with electric field gradients (10 atoms, 2,250 k-points): 4.5 min on 4 vCPUs (Intel Xeon).", "r²SCAN single point with electric field gradients on a coarser k-mesh as a check (10 atoms, 968 k-points): 1.7 min on 4 vCPUs (Intel Xeon).", "r²SCAN single point (10 atoms, 486 k-points): 68 s on 4 vCPUs (Intel Xeon).", "Together these used 29 vCPU-minutes."]}}